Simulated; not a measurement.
{"formula": "C18H10Cd2N4O12", "space_group": "C2/m", "property": "effective masses", "method": {"name": "r²SCAN+rVV10 without spin–orbit coupling or phonons, as the bare bands' conductivity masses, averaged over each edge's carriers at 300 K", "program": "The DFT code and BoltzTraP2 26.3.1"}, "notes": ["A carrier's mass is the harmonic mean over directions.", "The distance to the next band is the least at one k-point, among the states within 0.1 eV of the edge.", "A density-of-states mass gives the effective density of states at 300 K, and can lie under the conductivity mass where a band isn't parabolic.", "Values are capped at 50 mₑ. A heavier mass is only rough, and the interpolation's noise can make it far too light.", "Coordinates of k are in the reciprocal axes of the conventional cell.", "The remaining notes are on the crystal's structure and ground state.", "The gap in r²SCAN+rVV10 is typically 20 to 30% too narrow, by our tests."], "caution": "Some of these results are doubtful; see the notes after them.", "structure": {"cell": {"a": 11.062, "b": 7.627, "c": 11.834, "beta": 107.58}, "sites": [["Cd", "4i", 0.0698, 0, 0.2846], ["C", "4i", 0.0689, 0, 0.0059], ["C", "4i", 0.2255, 0, 0.9169], ["C", "4i", 0.2738, 0, 0.1253], ["C", "4i", 0.3167, 0, 0.0268], ["C", "4i", 0.3516, 0, 0.4902], ["C", "8j", 0.0844, 0.4045, 0.3081], ["C", "8j", 0.1171, 0.3471, 0.4315], ["O", "4i", 0.1182, 0, 0.6562], ["O", "4i", 0.3076, 0, 0.3803], ["O", "8j", 0.0593, 0.3022, 0.2222], ["O", "8j", 0.1167, 0.1898, 0.4596], ["N", "4i", 0.1017, 0, 0.9064], ["N", "4i", 0.1505, 0, 0.1152], ["H", "4i", 0.2493, 0, 0.8346], ["H", "4i", 0.3375, 0, 0.2149], ["H", "4i", 0.4171, 0, 0.0369], ["H", "8j", 0.1161, 0.0984, 0.6026]], "relaxed_in": "r²SCAN+rVV10", "starting_structure": "a measured one from the Crystallography Open Database"}, "values": {"electron_mass_mₑ": 10, "electron_masses_by_direction_mₑ": {"along a": 4.6, "along b": 21, "normal to the ab plane": "over 50"}, "electron_mass_within_layers_mₑ": 27, "electron_density_of_states_mass_mₑ": 12, "effective_density_of_conduction_states_at_300_K_per_cm3": 1e+21, "conduction_bottom_at": "near k = (0, 0.43, 0)", "distance_to_the_next_conduction_band_eV": 0.01, "hole_mass_mₑ": 14, "hole_masses_by_direction_mₑ": {"along b": 8.1, "at 18° from the normal to the ab plane": 15, "at 18° from a": 38}, "hole_mass_within_layers_mₑ": 11, "hole_density_of_states_mass_mₑ": 7.9, "effective_density_of_valence_states_at_300_K_per_cm3": 5.5e+20, "valence_top_at": "zone-boundary point k = (1, 0, −0.5)", "distance_to_the_next_valence_band_eV": 0.04}, "ground_state": {"method": "r²SCAN+rVV10", "program": "dft", "energy_above_hull_meV_per_atom": 261, "magnetic_order": "none"}, "notes_on_the_results": {"notes": ["The conduction band comes within 0.02 eV of its bottom at the zone-boundary point k = (1, 0, −0.5) too.", "Electrons, whose edge lies at a point near k = (0, 0.43, 0): 4.56 mₑ along a, 20.7 along b and 54 normal to the ab plane, with a harmonic mean of 10.5. Within the layers the mass runs from 20.7 mₑ along b to 38.5 at 10° from the normal to the ab plane, with a harmonic mean of 26.9. Their band comes within 0.02 eV of that edge at the zone-boundary point k = (1, 0, −0.5), where the gap counts as direct. Their density-of-states mass, with all bands and valleys, is 11.8 mₑ. At the edge's own wavevector, the next band lies 0.12 eV higher. Among the states within 0.1 eV of the edge, that vertical distance falls to about 0.01 eV."], "on_the_method": {"known_error": "We have no test on bands as narrow as its electrons' and holes', whose masses depend strongly on the functional, and whose real carriers often hop as small polarons."}}, "run_times": {"this_property": ["r²SCAN+rVV10 single point with band energies, 5 runs (46 atoms, 24 k-points): from 12 s (bands at 10 k-points) to 73 s (bands at 320 k-points) on 16 vCPUs (AMD EPYC), summing to 3.4 min.", "BoltzTraP2, band interpolation and Boltzmann transport (46 atoms, 8 bands, 240 irreducible k-points): 4 s on 4 vCPUs (Intel Xeon).", "Together these used 55 vCPU-minutes."]}}